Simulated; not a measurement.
{"series": "HF through sheets with no defect", "what_changes": "the sheet", "about": "These values are gathered from the members' own records, and the series may have further members that aren't given here. A pair of members is compared in the methods that have both. The methods disagree on it if two put it in opposite orders, each by more than any stated margin, and it's otherwise too close to tell if one is within that margin. Signs are counted likewise. A percentage is null where the mean size is within the margin. Agreement between methods doesn't show that they're right.", "quantities": [{"quantity": "the highest saddle on the lowest way through that was found, over the free gas and the empty sheet (negative where it's no barrier to a molecule that comes from the gas), in eV", "methods_and_checks": ["Plane-wave PAW DFT in VASP 6.6.1, on a neutral, free-standing sheet. r²SCAN+rVV10 (in TaS₂ and NbS₂, rev-vdW-DF2) relaxed the minima and paths, which the learned potential PET-MAD-S 1.6 proposed, and the other functionals are single points at its structures. Energies are static, with no zero-point terms. This kind missed four of its five marks against measurements, in r²SCAN+rVV10, one of them only for want of two rates. The barriers out of bilayer silica's cage for Ar, Kr and Xe are 1% under, 11% over and 22% over those that we infer from release temperatures on Ru (Zhong et al., Adv. Funct. Mater. 29, 1806583), so their rise from Ar to Xe is 57% too steep. Ten wells on graphene are 19% deeper in all than values scaled from graphite's, and neon's twice as deep. Three wells' heights are within 4%. Of twelve measured limits on rates through perfect sheets, ten are met, and for two we have no rate. We found no measured barrier for a known vacancy, boundary or hole, so those are unchecked. The search can miss a lower path or minimum. Eight random cases were searched again, harder and from another seed: seven gave the same within 2 meV, and one a top 16% higher. In cells 1.8 times as large, three cases on graphene and h-BN had tops and wells within 7%. The other functionals are at the main one's lattice constant, so part of their spread is strain. In graphene and h-BN, RPBE gains about 0.8 eV for each Å by which the sheet's bonds lengthen in all, which can be most of a low barrier, and rev-vdW-DF2 a third of that. On the chalcogenides that turns the relaxations' noise into up to 0.01 eV, or all of helium's well. "], "members": [{"member": "hexagonal bilayer SiO₂", "note": "In r²SCAN+rVV10 the top lies under the free gas, so it's a barrier only to a molecule that has settled in a well.", "r²SCAN+rVV10": -0.078, "HSE06+D3(BJ)": 0.098, "rev-vdW-DF2": 0.051, "RPBE+D3(0)": 0.192}, {"member": "monolayer 1H-MoS₂", "note": "There is no barrier to give, as the learned potential found no way on which the gas came through whole and left the sheet's atoms in their places. DFT didn't test that."}, {"member": "monolayer InSe", "note": "On the way one of the gas's own bonds stretches to 2.6 Å, and then forms again.", "r²SCAN+rVV10": 1.43, "HSE06+D3(BJ)": 1.6, "rev-vdW-DF2": 1.45, "RPBE+D3(0)": 1.69}], "agreement": {"margin": 0.05, "all methods": {"on_each_member's_sign": {"agree": 1, "disagree": 1}, "on_each_pair's_order": {"agree": 1, "disagree": 0}}, "HSE06+D3(BJ) against r²SCAN+rVV10": {"on_each_member's_sign": {"agree": 1, "disagree": 1}, "on_each_pair's_order": {"agree": 1, "disagree": 0}, "mean_difference": 0.173, "mean_absolute_difference_as_percent_of_the_mean_size": 22.9, "mean_absolute_difference_in_changes_between_members_as_percent_of_their_mean_size": 0.4}, "rev-vdW-DF2 against r²SCAN+rVV10": {"on_each_member's_sign": {"agree": 1, "disagree": 1}, "on_each_pair's_order": {"agree": 1, "disagree": 0}, "mean_difference": 0.0745, "mean_absolute_difference_as_percent_of_the_mean_size": 9.9, "mean_absolute_difference_in_changes_between_members_as_percent_of_their_mean_size": 7.2}, "RPBE+D3(0) against r²SCAN+rVV10": {"on_each_member's_sign": {"agree": 1, "disagree": 1}, "on_each_pair's_order": {"agree": 1, "disagree": 0}, "mean_difference": 0.265, "mean_absolute_difference_as_percent_of_the_mean_size": 35.1, "mean_absolute_difference_in_changes_between_members_as_percent_of_their_mean_size": 0.7}}}, {"quantity": "the lowest unbonded minimum that was found at the opening before any hump of the way through, from above, over the free gas and the empty sheet (negative where it binds), in eV", "methods_and_checks": ["Plane-wave PAW DFT in VASP 6.6.1, on a neutral, free-standing sheet. r²SCAN+rVV10 (in TaS₂ and NbS₂, rev-vdW-DF2) relaxed the minima and paths, which the learned potential PET-MAD-S 1.6 proposed, and the other functionals are single points at its structures. Energies are static, with no zero-point terms. This kind missed four of its five marks against measurements, in r²SCAN+rVV10, one of them only for want of two rates. The barriers out of bilayer silica's cage for Ar, Kr and Xe are 1% under, 11% over and 22% over those that we infer from release temperatures on Ru (Zhong et al., Adv. Funct. Mater. 29, 1806583), so their rise from Ar to Xe is 57% too steep. Ten wells on graphene are 19% deeper in all than values scaled from graphite's, and neon's twice as deep. Three wells' heights are within 4%. Of twelve measured limits on rates through perfect sheets, ten are met, and for two we have no rate. We found no measured barrier for a known vacancy, boundary or hole, so those are unchecked. The search can miss a lower path or minimum. Eight random cases were searched again, harder and from another seed: seven gave the same within 2 meV, and one a top 16% higher. In cells 1.8 times as large, three cases on graphene and h-BN had tops and wells within 7%. The other functionals are at the main one's lattice constant, so part of their spread is strain. In graphene and h-BN, RPBE gains about 0.8 eV for each Å by which the sheet's bonds lengthen in all, which can be most of a low barrier, and rev-vdW-DF2 a third of that. On the chalcogenides that turns the relaxations' noise into up to 0.01 eV, or all of helium's well. "], "members": [{"member": "hexagonal bilayer SiO₂", "r²SCAN+rVV10": -0.227, "HSE06+D3(BJ)": -0.151, "rev-vdW-DF2": -0.195, "RPBE+D3(0)": -0.173}, {"member": "monolayer 1H-MoS₂", "r²SCAN+rVV10": -0.163, "HSE06+D3(BJ)": -0.174, "rev-vdW-DF2": -0.152, "RPBE+D3(0)": -0.15}, {"member": "monolayer InSe", "r²SCAN+rVV10": -0.17, "HSE06+D3(BJ)": -0.167, "rev-vdW-DF2": -0.148, "RPBE+D3(0)": -0.134}], "agreement": {"margin": 0.02, "all methods": {"on_each_member's_sign": {"agree": 3, "disagree": 0}, "on_each_pair's_order": {"agree": 0, "disagree": 1, "too_close_to_tell": 2}}, "HSE06+D3(BJ) against r²SCAN+rVV10": {"on_each_member's_sign": {"agree": 3, "disagree": 0}, "on_each_pair's_order": {"agree": 0, "disagree": 1, "too_close_to_tell": 2}, "mean_difference": 0.0227, "mean_absolute_difference_as_percent_of_the_mean_size": 16.1, "mean_absolute_difference_in_changes_between_members_as_percent_of_their_mean_size": 135.9}, "rev-vdW-DF2 against r²SCAN+rVV10": {"on_each_member's_sign": {"agree": 3, "disagree": 0}, "on_each_pair's_order": {"agree": 2, "disagree": 0, "too_close_to_tell": 1}, "mean_difference": 0.0217, "mean_absolute_difference_as_percent_of_the_mean_size": 11.6, "mean_absolute_difference_in_changes_between_members_as_percent_of_their_mean_size": 32.8}, "RPBE+D3(0) against r²SCAN+rVV10": {"on_each_member's_sign": {"agree": 3, "disagree": 0}, "on_each_pair's_order": {"agree": 2, "disagree": 0, "too_close_to_tell": 1}, "mean_difference": 0.0343, "mean_absolute_difference_as_percent_of_the_mean_size": 18.4, "mean_absolute_difference_in_changes_between_members_as_percent_of_their_mean_size": 64.1}}}]}